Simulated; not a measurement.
{"film": "amorphous In–Zn oxide (In:Zn = 1:5)", "defect": "one added H", "method": "Plane-wave PAW DFT in VASP 6.6.1, with the potentials In_d, Ga_d_GW, Zn, O and H, at 450 eV, in a periodic amorphous cell of about 72 metal atoms, made self-consistent at the one k-point (¼, ¼, ¼). Each run begins with a rough one in PBEsol, which in a charged cell gives a BRMIX warning, as it starts from neutral atoms. Every run is a single point at a structure that r²SCAN relaxed in our DFT code, in a cell that a learned potential had quenched. A defect's structure is a minimum from a search about one site. It needn't be the lowest there, nor its charge the stable one. The cell has one defect for about 100 O, and a uniform background cancels any charge. Its O are matched to the perfect film's by the least movement, which also names any vacant site, and a distance from the defect is from the nearest of that site and its H. r²SCAN and LAK are meta-GGAs, and HSE06 is a screened hybrid. A shift is a core electron's binding energy, as XPS sees it, less its element's mean in the perfect cell. An initial-state shift has no hole, and is that of the depth of r²SCAN's 1s level, for the metals too. A shift with the hole comes from the cost in total energy of taking an electron from one atom's O 1s, In 3d, Ga 2p or Zn 2p shell and out of the cell, while the valence electrons relax, without spin, and the atoms and the other core electrons are held. That cost less the 1s level's depth is set against its mean over eight O, or two atoms of that metal, drawn at random from the perfect cell, and the difference is added to the initial-state shift. A defect's cell is aligned with the perfect one on the levels of the half of the atoms that lie furthest from the defect. The atoms described are any hydroxyl's O, the nearest metal to any H on metal and, where electrons are trapped, the nearby metal or pair of metals whose spheres gain most s electrons in r²SCAN. Beside an H, those must also match the metals that hold the electrons in our DFT code. If that leaves no O or no metal, the most changed one is added, which is that within 4 Å whose 1s level the defect moves most, up or down. In, Ga and Zn count as bonded to O within 2.65, 2.35 and 2.5 Å, and to H within 2.45, 2.2 and 2.25, and H to O within 1.3.", "film's_making": "The film is modelled by 6 cubic, periodic and stoichiometric cells of 150 atoms, with no surface and no hydrogen of their own. A learned potential cooled each from a melt, at 30 K/ps from 1,900 to 700 K, at no pressure. Most compositions were cooled more slowly, but those like this one then tend to crystallise. 2 more of this film's cells were dropped for beginning to crystallise. r²SCAN relaxed the cells to zero pressure, though a cube keeps a shear stress of about 1 GPa, and aged them: it put a vacancy (neutral, and +2) or a proton at each O, or a hydride beside each metal atom, relaxed, undid that and relaxed again, and kept any form that was over 0.04 eV lower with no O–O or metal–metal bond. A wider search can still find lower ones. A sputtered or ALD film isn't made so, and its structure may differ.", "known_errors": "An initial-state shift can have the wrong sign beside a defect: in our first 450 or so defects, r²SCAN's hole added 0.4 to 1.0 eV at a hydroxyl, and took 0.3 to 1.0 eV from a metal with trapped electrons, 0.2 ± 0.1 from a hydride's metal and 0.1 ± 0.2 from an O beside a vacancy. Beside a charged defect that was alone, with no free carriers, the shifts would be roughly 0.2 eV higher for each positive charge and lower for each negative one, which can be 100% of them, and that isn't added. The few drawn atoms leave the zero of the shifts with a hole unsure by about 0.04 eV, or 8% of a shift of 0.5 eV. In five defects' cells, a cutoff of 600 eV or four k-points moved r²SCAN's shifts by at most 0.01 eV, or 2% of their mean size. Between gases, such shifts were within about 5% of those of PySCF with all electrons, though each metal had only two or three gases. No larger cell was tried, and no second code has repeated a film.", "lab_check": "Against hydroxyls' measured O 1s shifts in eight crystalline hydroxides and oxyhydroxides, r²SCAN's were 14% (0.16 eV) off on average, mostly too small, which passes our bar of 25%. LAK's and HSE06's were 12% off. In amorphous InGaZnO₄, ZnGa₂O₄ and ZnAl₂O₄, seven separations of O 1s from a metal's line, less the same in that metal's own oxide, were 92% (0.23 eV) off in r²SCAN, which misses that bar, though the sources themselves scatter by 0.1 to 0.3 eV. The shifts of metal–metal bonds in GaSe and InSe had the right sign and were 33% too small, but are too few for a test. No shift at a vacancy or a hydride was checked.", "series": "XPS shifts: added H atoms in amorphous In–Zn oxide (In:Zn = 1:5)", "cell": {"name": "cell 4, site 76", "atoms_with_no_defect": "In12 Zn60 O78", "side_Å": 12.29, "film's_density_g/cm³": 5.92}, "charge": "+1", "hydrogen_is": "a hydroxyl", "atoms_within_4_Å_of_the_defect_or_described_below,_by_their_numbers_in_this_cell,_xyz_in_Å": "H 150: 0.00 0.00 0.00; O 78: -0.31 -0.11 -0.97; O 132: 0.66 0.27 1.39; Zn 66: 2.32 -0.02 0.56; Zn 44: -0.83 -0.48 2.36; Zn 58: 0.84 -1.41 -1.95; Zn 51: -0.64 1.73 -1.85; O 72: -2.20 -1.02 0.99; In 4: -2.40 -0.65 -1.14; O 148: 2.41 -1.45 -0.75; Zn 55: 0.45 2.09 2.05; O 76: 3.01 1.22 -0.88; O 135: -1.46 2.46 1.90; Zn 43: -1.49 -2.91 1.31; O 130: -1.97 0.57 -2.89; Zn 29: 1.95 2.84 -0.90; O 128: -2.19 2.74 -1.28; O 107: 1.56 -0.23 -3.41; O 83: 1.27 3.44 0.87; O 94: 0.84 2.72 -2.48; O 101: -0.43 -2.37 2.95", "atoms": [{"line": "O 1s of atom 78", "is": "a hydroxyl's O", "neighbours_(and_how_many_O_each_metal_has)": "Zn at 1.99 Å (4 O), Zn at 2.07 Å (4 O), In at 2.17 Å (5 O); H at 1.022 Å", "from_the_defect_Å": 1.02, "in_the_perfect_film": "Zn at 1.97 Å (4 O), Zn at 2.02 Å (4 O), Zn at 2.02 Å (4 O), In at 2.14 Å (5 O)", "moved_from_there_Å": 0.14, "initial-state_shift_in_r²SCAN_eV": 0.78, "of_which_the_change_from_the_perfect_film_eV": 0.78, "shift_with_the_hole_eV": {"r²SCAN": 1.29, "LAK": 1.44, "HSE06": 1.34}}, {"line": "Zn 2p of atom 55", "is": "the most changed metal within 4 Å", "neighbours": "O at 1.95, 1.95, 1.98 and 2.17 Å; nearest metal Zn at 2.86 Å", "from_the_defect_Å": 2.96, "in_the_perfect_film": "O at 1.93, 1.96, 1.97 and 2.28 Å; nearest metal Zn at 2.84 Å", "moved_from_there_Å": 0.12, "initial-state_shift_in_r²SCAN_eV": -0.09, "of_which_the_change_from_the_perfect_film_eV": -0.37, "shift_with_the_hole_eV": {"r²SCAN": -0.09, "LAK": -0.08, "HSE06": -0.08}}], "other_atoms_within_4_Å": {"columns": "the atom (and its neighbours), its distance from the defect in Å, its initial-state shift in r²SCAN, and the change in that from the perfect film, in eV", "rows": ["O 132 (Zn3, was Zn4) 1.56 -0.29 -0.48", "Zn 66 (4 O) 2.39 -0.21 -0.04", "Zn 44 (4 O) 2.54 -0.25 -0.14", "Zn 58 (4 O) 2.55 0.15 -0.07", "Zn 51 (4 O) 2.62 0.08 0.10", "O 72 (In2Zn2) 2.62 0.01 -0.12", "In 4 (5 O) 2.73 0.10 0.04", "O 148 (InZn3) 2.91 -0.30 0.09", "O 76 (InZn3) 3.36 -0.47 -0.26", "O 135 (Zn3) 3.44 -0.65 -0.16", "Zn 43 (4 O) 3.52 0.04 -0.07", "O 130 (In3Zn) 3.54 -0.01 0.10", "Zn 29 (4 O) 3.56 -0.38 -0.14", "O 128 (InZn2) 3.74 -0.38 0.07", "O 107 (In2Zn2) 3.75 0.01 -0.03", "O 83 (Zn4) 3.77 0.32 -0.10", "O 94 (InZn2) 3.77 -0.22 0.03", "O 101 (Zn4) 3.81 0.09 -0.05"]}, "initial-state_shifts_in_r²SCAN_of_the_cell's_77_O_other_than_a_hydroxyl's": {"mean_change_from_the_perfect_film_of_the_11_within_4_Å_eV": -0.08, "greatest_eV": {"here": 0.6, "at_the_same_sites_in_the_perfect_film": 0.67}, "number_over_+0.8_eV": {"here": 0, "at_the_same_sites_in_the_perfect_film": 0}}, "rough_addition_to_the_shifts_beside_the_defect_if_it_were_alone,_with_no_background_or_free_carriers,_as_a_point_charge_in_the_film's_calculated_static_permittivity_eV": 0.23, "mean_seconds_for_one_hole_on_16_vCPUs,_with_the_last_two_starting_from_r²SCAN's_orbitals": {"the start in PBEsol": 128, "r²SCAN": 186, "LAK": 216, "HSE06": 1434}, "run_times": ["r²SCAN ground state, with core levels and field gradients, in VASP, 2 runs (150 to 151 atoms): 353 to 481 s each on 16 vCPUs (AMD EPYC, Intel Xeon).", "single points with a core hole in r²SCAN, then LAK, then HSE06, in VASP, 2 runs (151 atoms): 1,773 to 2,159 s each on 16 vCPUs (AMD EPYC, Intel Xeon).", "LAK ground state, with core levels and field gradients, in VASP (151 atoms): 492 s on 16 vCPUs (AMD EPYC).", "HSE06 ground state, with core levels and field gradients, in VASP (151 atoms): 2,662 s on 16 vCPUs (Intel Xeon)."]}